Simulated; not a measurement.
{"formula": "BaCuF6", "space_group": "R-3m", "property": "plasma frequency and Fermi velocity", "method": {"name": "r²SCAN", "program": "The DFT code and BoltzTraP2 26.3.1", "known_error": "In our tests on 28 metals, its plasma frequencies missed the measured ones by 13% in the median and were mostly too high, most of all in the magnets Fe and FeSn, at 1.7 and 2.6 times the measured."}, "notes": ["BoltzTraP2 interpolated the bands from 580 irreducible k-points. The sums over the Fermi surface are at 300 K, without spin–orbit coupling. The plasma frequency is Drude's, unscreened. All electrons are taken to have one mean free path λ, which isn't calculated. Correlations that make electrons heavier are left out.", "These are the figures of the magnetic order that is given, and can change much with that order.", "The remaining notes are on the crystal's structure and ground state.", "Without a U, r²SCAN can turn an insulating oxide or halide with moments into a metal.", "r²SCAN can give a metal moments that are too large, or that the real one lacks, and can choose the wrong order."], "caution": "The crystal's structure or ground state is in some doubt; see the notes after the results.", "structure": {"cell": {"a": 5.159, "c": 14.381}, "sites": [["Ba", "3a", 0, 0, 0], ["Cu", "3b", 0, 0, 0.5], ["F", "18h", 0.1642, 0.8358, 0.426]], "relaxed_in": "r²SCAN", "starting_structure": "a calculated one from the Alexandria database"}, "values": {"plasma_frequency_eV": 1.02, "rms_fermi_velocity_1e5_m_per_s": 1.27, "resistivity_times_mean_free_path_1e-16_ohm_m2": 62.1, "lowest_plasma_frequency_eV": 0.28, "highest_plasma_frequency_eV": 1.24, "resistivity_times_mean_free_path_along_best_axis_1e-16_ohm_m2": 42.6, "resistivity_times_mean_free_path_along_worst_axis_1e-16_ohm_m2": 741, "spin_polarisation_of_current_percent": 100}, "ground_state": {"method": "r²SCAN", "program": "dft", "energy_above_hull_meV_per_atom": 37, "magnetic_order": "ferromagnetic", "kind_of_order_is_decided_in_this_method": false}, "notes_on_the_results": {"notes": ["The plasma frequency is 1.24 eV in the ab plane and 0.28 along c, with a root mean square of 1.02.", "The resistivity times λ is 42.6 × 10⁻¹⁶ Ω m² in the ab plane and 741 along c, with a harmonic mean of 62.1.", "The mean plasma frequency is 1.02 eV for the majority spin and 0.00 eV for the minority spin, which add in squares. In these sums the two spins have 0.34 and 0.00 states per eV and atom. With one relaxation time, the current's spin polarisation is 100%, in favour of the majority spin.", "The remaining notes are on the crystal's structure and ground state.", "Another structure of this formula, one from Alexandria in space group R-3m too but with its atoms arranged differently, lies 26 meV per atom below the crystal.", "The magnetic order is undecided, since the lowest states are too close to rank with confidence.", "The Cu ions lie on a symmetry axis and, by a rough count from the net moment, may have their d level partly filled. Uniform strains that split it led to no clearly lower state, but no run started from a Jahn–Teller distortion that alternates from ion to ion. So r²SCAN could have missed a gap that needs such a distortion, or an order of the orbitals or charges."]}, "run_times": {"this_property": ["r²SCAN single point with band energies, 5 runs (8 atoms, 800 k-points, spin-polarised): from 12 s (bands at 85 k-points) to 19 s (bands at 320 k-points) on 16 vCPUs (AMD EPYC), summing to 83 s.", "BoltzTraP2, band interpolation and Boltzmann transport, 3 runs (8 atoms, 2 bands): from 3 s (85 irreducible k-points) to 4 s (580 irreducible k-points) on 4 vCPUs (AMD EPYC), summing to 10 s.", "Together these used 23 vCPU-minutes."]}}